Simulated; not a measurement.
{"formula": "MgZr2Ti", "space_group": "P4/mmm", "property": "relaxed structure and formation energy", "method": {"name": "r²SCAN", "program": "dft", "known_error": "On alloys and other crystals with few anions or none in our tests, it missed measured formation enthalpies by 0.05 eV per atom and volumes by 1.5% on average. Its competing phases and elements may have used one too. Put on one zero, their energies agreed within 0.13 meV per atom in nine of ten, but about one magnetic run in fifty ended in another state."}, "notes": ["A learned potential took the relaxation's first steps, and DFT finished it. No distortion of lower symmetry was looked for, except any that an order of spins or orbitals brings, so the crystal may be unstable against one.", "The hull is built from a list of measured and predicted phases of these elements, in the same method. Most of those were relaxed by a learned potential and then loosely by DFT, which in a few left the potential's cell as it was.", "In our tests the cohesive energies of 22 transition metals missed by 0.4 eV per atom on average, and a compound carries its elements' errors in proportion.", "The states at the Fermi level are averaged over about 0.1 eV.", "The formation energy is relative to hcp Mg, ω-Zr (lower in r²SCAN than its usual form) and ω-Ti (lower in r²SCAN than its usual form).", "Our list of phases has no other structure of this formula, so none was compared."], "values": {"formation_energy_eV_per_atom": 0.007, "energy_above_hull_meV_per_atom": 18, "cohesive_energy_eV_per_atom": 4.44, "band_gap_eV": 0.0, "states_at_fermi_level_per_eV_per_atom": 0.87, "unenhanced_sommerfeld_coefficient_mJ_per_K2_per_mol_of_atoms": 2.04, "density_g_per_cm3": 4.88, "volume_Å3_per_atom": 21.65, "magnetic_order": "none", "dimensions_of_bonding": 3, "is_polar": false, "nearest_neighbours_Å": {"Zr–Ti": 3.0, "Mg–Mg": 3.04}, "neighbours": {"Mg": "4 Mg at 3.04 Å and 8 Zr at 3.37 Å [cuboctahedron]", "Zr": "4 Ti at 3.00 Å, 4 Zr at 3.04 Å and 4 Mg at 3.37 Å [cuboctahedron]", "Ti": "8 Zr at 3.00 Å and 4 Ti at 3.04 Å [cuboctahedron]"}, "lowest_mixture_of_other_formulas": [{"formula": "MgZr", "space_group": "P4/nmm", "share_of_atoms": 0.5, "formation_energy_eV_per_atom": -0.023, "structure_is_from": "OQMD"}, {"formula": "Ti", "share_of_atoms": 0.25}, {"formula": "Zr", "share_of_atoms": 0.25}], "energy_above_that_mixture_meV_per_atom": 18}, "structure": {"cell": {"a": 3.036, "c": 9.397}, "sites": [["Mg", "1a", 0, 0, 0], ["Zr", "2h", 0.5, 0.5, 0.2764], ["Ti", "1b", 0, 0, 0.5]], "relaxed_in": "r²SCAN", "before_relaxation": {"source": "a calculated one from the Alexandria database", "space_group": "P4/mmm", "cell": {"a": 3.053, "c": 9.274}, "sites": [["Mg", "1a", 0, 0, 0], ["Zr", "2h", 0.5, 0.5, 0.2755], ["Ti", "1b", 0, 0, 0.5]]}}, "notes_on_the_results": {"notes": ["The relaxed crystal is itself among the listed phases, one from Alexandria.", "No lower state came from starting with parallel or opposed spins."]}, "run_times": {"relaxation_and_ground_state": ["The learned potential PET-MAD, first guess at the structure, which DFT may not use (4 atoms): 11 s on 4 vCPUs (AMD EPYC).", "r²SCAN single point, 12 runs: from 5 s (4 atoms, 384 k-points, light settings) to 18 s (8 atoms, 200 k-points, spin-polarised, light settings) on 4 vCPUs (AMD EPYC), summing to 2.2 min.", "r²SCAN relaxation (4 atoms, 432 k-points, 7 steps): 14 s on 4 vCPUs (AMD EPYC).", "r²SCAN relaxation (4 atoms, 2,420 k-points, 6 steps): 17 s on 16 vCPUs (AMD EPYC).", "r²SCAN single point with band energies (4 atoms, 486 k-points, bands at 234 k-points): 15 s on 4 vCPUs (AMD EPYC).", "Together these used 16 vCPU-minutes."]}}